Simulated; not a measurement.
{"material": "amorphous Hf₅₈Si₂₅Nb₁₇ oxide", "family": "amorphous high-κ oxides", "design": {"base": "Hf", "second": "Nb", "second_percent": 17, "third": "Si", "third_percent": 25, "fourth": null, "fourth_percent": 0, "nitrogen": 0}, "nominal_atomic_percent": {"Hf": 18.8, "Nb": 5.51, "O": 67.59, "Si": 8.1}, "method": "One cell of this glass, which learned potentials quenched from the melt and DFT then relaxed. One cell's values scatter about the glass's. Springs kept the hot anions from pairing. So fast a quench leaves more disorder than a real glass has, and the composition may really crystallise or unmix. VASP then calculated the cells in r²SCAN+rVV10 at one k-point, without spin. A cell counts as relaxed if no force is over 0.15 eV/Å. A learned potential proposes how the ions follow a strain or a field, and directions in which it slides are pinned. That can leave one cell's modulus a fifth too high. The moduli are Voigt's averages, an upper bound. Neighbours are counted within 1.32 times the cation's usual distance to its three nearest anions, and their means are over the cations. The mean bond length averages each kind of bond's median. The formation energy is from the elements' crystals and molecules, whose runs had their own cutoff and k-meshes, with no correction. The electrons' responses are plain r²SCAN's. The spectrum is of independent electrons on a finer mesh, with the empty bands raised by HSE06's shift. Tauc's line is fitted where α is 30,000 to 200,000 per cm, and no gap is given where it ends well below the cells' lowest transitions. The index is at 633 nm, from ε∞ in a finite field, with that spectrum's dispersion.", "check_against_measurements": {"summary": "Against measurements on dense films and bulk glasses of oxides and oxynitrides, this method's mean error, and its root-mean-square error in a change, were: density 1% low and 5% (45 cases); Young's modulus 18% low and 21% (29 cases); index 1% high and 3% (34 cases); dielectric constant κ 3% low and 37% (76 cases); Tauc gap 13% low and 23% (31 cases, and 1 with no value). Over amorphous materials of all sorts, they were 1% high and 2% for 50 bond lengths, and 1% high and 13% for 53 coordination numbers. No formation energy or thermal conductivity was compared.", "properties": {"density": {"bar": "met", "least_change_taken_as_resolved": "12%"}, "Young's modulus": {"bar": "missed, with an error in a change of 21% (23% among films), against a bar of 11% and 64% for predicting no change", "least_change_taken_as_resolved": "26%"}, "refractive index": {"bar": "missed, with an error in a change of 4.1% among films, against a bar of 3.5% and 19% for predicting no change", "least_change_taken_as_resolved": "7%"}, "dielectric constant κ": {"bar": "missed, with an error in a change of 37% (45% among films), against a bar of 15% and 90% for predicting no change", "least_change_taken_as_resolved": "57%"}, "Tauc gap": {"bar": "missed, with an error in a change of 23%, against a bar of 9% and 39% for predicting no change", "least_change_taken_as_resolved": "26%"}, "mean bond length": {"bar": "missed, with an error in a change of 2.7% among films, against a bar of 2% and 22% for predicting no change", "least_change_taken_as_resolved": "4%"}, "mean coordination number": {"bar": "missed, with an error in a change of 13% (15% among films), against a bar of 10% and 69% for predicting no change", "least_change_taken_as_resolved": "17%"}}}, "atoms_in_the_cell": {"Hf": 19, "Nb": 6, "O": 69, "Si": 8}, "density_g_per_cm3": 6.269, "youngs_modulus_gpa": 92.992, "mean_coordination": 5.424, "mean_bond_length_angstrom": 1.974, "formation_energy_ev_per_atom": -3.329, "bulk_modulus_gpa": 75.439, "shear_modulus_gpa": 35.917, "failures": [], "structure_from_the_learned_potential": {"cubic_cell_side_angstrom": 11.205, "positions_angstrom": {"Hf": [[11.08, 0.856, 1.644], [3.327, 10.454, 1.02], [0.941, 10.876, 9.876], [11.185, 5.09, 8.876], [4.229, 7.894, 2.777], [1.728, 6.862, 6.65], [6.253, 7.189, 8.16], [8.619, 8.975, 5.948], [8.884, 0.004, 8.628], [3.802, 9.643, 8.613], [8.587, 10.688, 3.052], [6.019, 1.032, 1.614], [6.581, 4.521, 5.222], [0.716, 10.88, 6.589], [3.442, 2.8, 2.76], [9.705, 4.912, 5.915], [0.865, 9.243, 3.795], [5.742, 3.785, 11.162], [9.078, 2.157, 11.012]], "Nb": [[3.417, 4.698, 8.86], [6.735, 0.665, 5.394], [1.098, 6.055, 2.863], [6.419, 9.588, 11.11], [9.326, 6.817, 3.578], [8.059, 4.217, 8.759]], "O": [[10.295, 6.769, 9.212], [0.262, 5.519, 6.794], [9.771, 3.244, 4.987], [0.624, 5.106, 1.348], [6.401, 3.566, 9.268], [5.175, 11.122, 0.031], [9.878, 4.01, 7.809], [7.644, 6.057, 8.929], [0.111, 1.38, 5.895], [10.685, 10.34, 2.688], [1.451, 0.021, 0.7], [5.85, 6.745, 2.411], [10.735, 5.53, 4.059], [8.504, 6.467, 1.936], [9.215, 7.041, 5.62], [2.943, 5.068, 6.406], [2.077, 1.3, 9.344], [3.837, 6.548, 4.586], [4.725, 8.925, 1.159], [1.434, 7.491, 4.76], [2.579, 9.377, 2.615], [2.871, 9.778, 10.344], [4.404, 0.291, 8.433], [1.103, 4.011, 10.172], [1.985, 10.122, 8.027], [0.537, 8.135, 7.517], [0.138, 1.814, 3.334], [7.691, 10.333, 10.006], [9.046, 0.99, 1.643], [5.184, 3.048, 1.791], [4.857, 0.24, 5.54], [10.812, 2.795, 0.774], [6.928, 8.456, 6.838], [4.014, 0.846, 2.108], [10.799, 9.7, 5.411], [7.778, 4.595, 6.794], [2.621, 1.07, 6.745], [6.753, 0.94, 3.438], [2.197, 10.513, 5.028], [3.892, 8.007, 6.943], [8.896, 8.638, 3.69], [8.512, 1.899, 9.086], [2.666, 6.735, 2.197], [1.955, 5.927, 8.659], [2.29, 4.553, 3.764], [10.36, 0.59, 10.656], [8.059, 5.285, 4.23], [7.122, 10.371, 1.556], [9.257, 4.136, 10.244], [4.673, 4.059, 4.429], [3.018, 1.763, 4.329], [9.137, 0.793, 4.492], [3.74, 2.958, 8.159], [9.346, 9.056, 7.95], [5.024, 8.635, 4.499], [7.068, 2.212, 0.321], [7.838, 0.04, 6.922], [3.885, 4.351, 10.621], [2.128, 2.957, 1.309], [11.132, 7.595, 2.709], [4.782, 5.81, 8.526], [7.423, 10.142, 4.711], [5.482, 8.634, 9.393], [6.739, 5.323, 0.396], [6.719, 2.519, 5.575], [10.838, 0.069, 8.222], [5.796, 6.316, 6.107], [7.128, 7.888, 0.316], [11.148, 9.135, 9.923]], "Si": [[3.257, 0.554, 5.319], [4.767, 7.517, 5.61], [10.612, 8.275, 8.692], [7.01, 6.614, 1.305], [3.412, 4.972, 4.882], [10.402, 1.818, 4.658], [0.923, 3.706, 0.537], [3.224, 1.414, 8.246]]}}, "structure_relaxed_by_dft": {"cubic_cell_side_angstrom": 11.181, "positions_angstrom": {"Hf": [[11.063, 0.856, 1.64], [3.324, 10.437, 1.025], [0.945, 10.831, 9.867], [11.13, 5.051, 8.859], [4.236, 7.884, 2.775], [1.719, 6.855, 6.648], [6.232, 7.154, 8.161], [8.589, 8.966, 5.931], [8.869, 0.003, 8.612], [3.801, 9.626, 8.596], [8.568, 10.666, 3.036], [6.013, 1.038, 1.608], [6.563, 4.512, 5.197], [0.712, 10.841, 6.582], [3.448, 2.8, 2.776], [9.687, 4.908, 5.89], [0.857, 9.219, 3.782], [5.728, 3.762, 11.123], [9.072, 2.163, 10.992]], "Nb": [[3.363, 4.708, 8.901], [6.725, 0.662, 5.377], [1.111, 6.049, 2.844], [6.401, 9.566, 11.082], [9.314, 6.811, 3.564], [8.043, 4.163, 8.709]], "O": [[10.252, 6.742, 9.16], [0.246, 5.522, 6.792], [9.737, 3.244, 4.944], [0.633, 5.1, 1.325], [6.368, 3.539, 9.225], [5.159, 11.112, 0.028], [9.856, 3.968, 7.753], [7.621, 6.015, 8.901], [0.107, 1.372, 5.895], [10.661, 10.325, 2.678], [1.458, 0.021, 0.705], [5.856, 6.73, 2.409], [10.724, 5.527, 4.045], [8.509, 6.447, 1.919], [9.204, 7.032, 5.601], [2.921, 5.066, 6.404], [2.066, 1.287, 9.349], [3.841, 6.54, 4.58], [4.73, 8.911, 1.151], [1.438, 7.471, 4.745], [2.584, 9.345, 2.614], [2.869, 9.744, 10.328], [4.398, 0.305, 8.429], [1.157, 4.001, 10.136], [1.986, 10.099, 8.019], [0.516, 8.15, 7.48], [0.156, 1.804, 3.333], [7.696, 10.332, 10.01], [9.028, 1.004, 1.64], [5.174, 3.04, 1.776], [4.842, 0.229, 5.526], [10.808, 2.792, 0.76], [6.891, 8.406, 6.796], [4.018, 0.839, 2.13], [10.765, 9.675, 5.389], [7.759, 4.575, 6.767], [2.606, 1.063, 6.744], [6.751, 0.95, 3.432], [2.188, 10.482, 5.018], [3.883, 7.999, 6.939], [8.864, 8.626, 3.665], [8.492, 1.912, 9.063], [2.694, 6.703, 2.188], [1.916, 5.946, 8.657], [2.268, 4.558, 3.761], [10.337, 0.593, 10.636], [8.042, 5.289, 4.214], [7.105, 10.354, 1.554], [9.293, 4.137, 10.179], [4.649, 4.049, 4.405], [2.994, 1.764, 4.335], [9.112, 0.788, 4.488], [3.687, 2.977, 8.168], [9.3, 9.041, 7.935], [5.027, 8.624, 4.496], [7.064, 2.209, 0.312], [7.838, 0.02, 6.9], [3.862, 4.363, 10.65], [2.139, 2.942, 1.314], [11.122, 7.597, 2.696], [4.736, 5.825, 8.55], [7.4, 10.119, 4.689], [5.488, 8.644, 9.382], [6.738, 5.291, 0.391], [6.692, 2.514, 5.562], [10.821, 0.064, 8.214], [5.768, 6.274, 6.122], [7.113, 7.865, 0.299], [11.105, 9.105, 9.908]], "Si": [[3.245, 0.548, 5.316], [4.775, 7.508, 5.614], [10.571, 8.253, 8.666], [7.01, 6.588, 1.294], [3.395, 4.97, 4.88], [10.381, 1.814, 4.65], [0.95, 3.696, 0.529], [3.208, 1.421, 8.243]]}}, "run_times": ["melt and quench on the learned potential PET-MAD-S 1.6 (with VASP's single points, to correct its pressure), 6 runs (98 to 102 atoms): 5,593 to 6,906 s each on 4 vCPUs (AMD EPYC, Intel Xeon).", "r²SCAN+rVV10 relaxation in VASP, 6 runs (98 to 102 atoms): 320 to 1,515 s each on 16 vCPUs (AMD EPYC, Intel Xeon).", "r²SCAN response to a field in VASP, 4 runs (98 to 102 atoms): 1,713 to 2,559 s each on 16 vCPUs (AMD EPYC).", "r²SCAN+rVV10 force constants in VASP, 4 runs (98 to 102 atoms): 525 to 975 s each on 16 vCPUs (AMD EPYC, Intel Xeon).", "r²SCAN+rVV10 elastic constants in VASP, 6 runs (98 to 102 atoms): 859 to 1,574 s each on 16 vCPUs (AMD EPYC, Intel Xeon).", "HSE06 levels in VASP, 4 runs (98 to 102 atoms): 191 to 259 s each on 16 vCPUs (AMD EPYC).", "r²SCAN optical spectrum in VASP, 4 runs (98 to 102 atoms): 487 to 907 s each on 16 vCPUs (AMD EPYC, Intel Xeon)."]}